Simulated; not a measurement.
{"formula": "Ta2Pd9Ag", "space_group": "P4/mmm", "property": "optical response and colour of a metal", "method": {"name": "r²SCAN", "program": "dft", "known_error": "In our tests on 21 metals, its reflectance near 633 nm missed the measured one by 4 percentage points in the median, but by 19 to 28 in copper, TiN and AuAl₂, and in an earlier test by 38 in VN."}, "notes": ["The spectrum is that of independent particles, without local fields or spin–orbit coupling. The free electrons' damping isn't calculated, but taken as 0.1 eV. The transitions between bands are smeared by 0.1 eV, and their lifetimes, which would smooth peaks and dips, are left out.", "A reflectance is a flat surface's at normal incidence, and the colour is that of its mirror reflection in daylight. They and ε are means over polarisations. The film is free-standing and has that mean ε, and the sunlight is AM1.5G. The sphere is far smaller than the wavelength, and a value for a range is a mean over photon energy. The dip is the lowest clear local minimum from 390 to 750 nm, and its place is only rough.", "The lowest plasmon is taken as the first energy at which ε₁ rises through zero with an ε₂ under 2, or under 5 if that zero is sharp. The strongest peak of energy loss can lie far higher. Over 8 eV ε₁ often grazes zero, so the plasmon can be many eV wide, and another zero could have counted. Its energy hasn't been tested against measurement."], "structure": {"cell": {"a": 3.94, "c": 11.838}, "sites": [["Ta", "2g", 0, 0, 0.3255], ["Pd", "1c", 0.5, 0.5, 0], ["Pd", "2e", 0, 0.5, 0.5], ["Pd", "2h", 0.5, 0.5, 0.3386], ["Pd", "4i", 0, 0.5, 0.1754], ["Ag", "1a", 0, 0, 0]], "relaxed_in": "r²SCAN", "starting_structure": "a calculated one from the Alexandria database"}, "values": {"unscreened_plasma_energy_of_free_electrons_eV": 3.12, "least_unscreened_plasma_energy_over_polarisations_eV": 2.2, "polarisation_of_plasmon_and_onset": "across c", "lowest_plasmon_eV": 8.96, "interband_onset_eV": null, "reflectance_percent": {"450 nm": 60, "550 nm": 63, "633 nm": 63, "650 nm": 63}, "permittivity_at_633_nm": {"ε1": 7.9, "ε2": 42}, "dip_in_reflectance": {"wavelength_nm": 420, "reflectance_percent": 58}, "interband_ε2": {"0.5 eV": 13, "0.75 eV": 12, "1 eV": 27, "1.25 eV": 39, "1.5 eV": 36, "2 eV": 41, "3 eV": 23, "5 eV": 6.9}, "colour_CIELAB": {"L*": 83, "a*": -1, "b*": 2, "C*": 2}, "sunlight_absorbed_by_an_opaque_piece_percent": 40, "daylight_through_a_10_nm_film_percent": 11, "width_of_hyperbolic_range_eV": 0.0, "absorption_of_a_small_sphere_in_water_um2_per_um3": {"400 to 700 nm": 8.8, "700 to 1350 nm": 2.3}, "mean_interband_ε2_from_800_to_2500_nm": 26}, "ground_state": {"method": "r²SCAN", "program": "dft", "energy_above_hull_meV_per_atom": 0, "magnetic_order": "none"}, "notes_on_the_results": {"notes": ["The free electrons' plasma energy is 3.12 eV (3.5 across c and 2.2 along c). The plasmon is given for light polarised across c, where the crystal conducts best. That polarisation's ε₁ first rises through zero at 0.55 eV, but with an ε₂ of 17 that is too damped to count as a plasmon. The lowest zero that is sharp, or has little loss, is the plasmon at 8.96 eV.", "Up to 8 eV, the mean ε₂ of the transitions between bands has a local peak of 44 at 1.8 eV. For light polarised across c, the ε₂ of the transitions between bands is already over 1 at 0.3 eV, the lowest energy that is looked at, so no onset is given. A clear window, in which it stays under 1 just above the plasmon, is looked for only where the plasmon lies under 5 eV.", "At 633 nm, depending on the polarisation, it reflects 65% across c and 60% along c, a contrast of 5 points.", "The absorption of a small sphere of it in water has no strong, clear peak between 0.5 and 5 eV, but rises to 75 μm² per μm³ by 5 eV. The sphere's plasmon needs ε₁ near −3.5 and a small ε₂.", "From 2.00 eV to 2.36 eV, ε₁ is negative for one polarisation and positive for another, and that is the widest of several such stretches. But to count as hyperbolic it has to be larger in size than ε₂ in both, and no such range is 0.05 eV wide. Within that stretch it comes nearest at 2.16 eV, where ε is −3.5 + 34i across c and 12 + 48i along c."]}, "run_times": {"this_property": ["r²SCAN single point with independent-particle optics (12 atoms, 324 k-points, 162-point k-mesh for the optics, 215 bands, k·p interpolation between the k-points): 2.7 min on 4 vCPUs (AMD EPYC)."]}}